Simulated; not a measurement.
{"formula": "Mo3AuN", "space_group": "Pm-3m", "property": "relaxed structure and formation energy", "method": {"name": "r²SCAN", "program": "our DFT code", "known_error": "On compounds other than oxides and halides in our tests, it missed measured formation enthalpies by 0.06 eV per atom and volumes by 1.6% on average. Its competing phases and elements may have used any of our builds. Put on one zero, their energies agreed within 0.13 meV per atom in nine of ten, but about one magnetic run in fifty ended in another state."}, "notes": ["A learned potential took the relaxation's first steps, and DFT finished it. No distortion of lower symmetry was looked for, except any that an order of spins or orbitals brings, so the crystal may be unstable against one.", "The values with spin–orbit coupling rest on a further run, with no atom moved. All the others leave it out. In our tests on six compounds, our DFT code and VASP differed by 0.01 eV per atom on average in the coupling's effect on the formation energy.", "The hull is built from a list of measured and predicted phases of these elements, in the same method. Most of those were relaxed by a learned potential and then loosely by DFT, which in a few left the potential's cell as it was.", "In our tests the cohesive energies of 22 transition metals missed by 0.4 eV per atom on average, and a compound carries its elements' errors in proportion.", "The states at the Fermi level are averaged over about 0.1 eV.", "The formation energy is relative to bcc Mo, fcc Au and N₂ molecules.", "Our list of phases has no other structure of this formula, so none was compared."], "values": {"formation_energy_eV_per_atom": -0.095, "energy_above_hull_meV_per_atom": 123, "cohesive_energy_eV_per_atom": 5.12, "band_gap_eV": 0.0, "states_at_fermi_level_per_eV_per_atom": 0.82, "unenhanced_sommerfeld_coefficient_mJ_per_K2_per_mol_of_atoms": 1.94, "density_g_per_cm3": 11.93, "volume_Å3_per_atom": 13.89, "magnetic_order": "none", "formation_energy_with_spin_orbit_eV_per_atom": -0.112, "band_gap_with_spin_orbit_eV": 0.0, "states_at_fermi_level_with_spin_orbit_per_eV_per_atom": 0.82, "dimensions_of_bonding": 3, "is_polar": false, "nearest_neighbours_Å": {"Mo–N": 2.06, "Mo–Au": 2.91}, "neighbours": {"Mo": "2 N at 2.06 Å (180° apart), 8 Mo at 2.91 Å and 4 Au at 2.91 Å", "Au": "12 Mo at 2.91 Å [cuboctahedron]", "N": "6 Mo at 2.06 Å [NMo₆ octahedron]"}, "lowest_mixture_of_other_formulas": [{"formula": "Mo", "share_of_atoms": 0.433}, {"formula": "Mo5N6", "space_group": "P6_3/mcm", "share_of_atoms": 0.367, "formation_energy_eV_per_atom": -0.595, "structure_is_by_analogy": true}, {"formula": "Au", "share_of_atoms": 0.2}], "energy_above_that_mixture_meV_per_atom": 123}, "structure": {"cell": {"a": 4.11}, "sites": [["Mo", "3c", 0, 0.5, 0.5], ["Au", "1a", 0, 0, 0], ["N", "1b", 0.5, 0.5, 0.5]], "relaxed_in": "r²SCAN", "before_relaxation": {"source": "a calculated one from the Open Quantum Materials Database", "space_group": "Pm-3m", "cell": {"a": 4.137}, "sites": [["Mo", "3c", 0, 0.5, 0.5], ["Au", "1a", 0, 0, 0], ["N", "1b", 0.5, 0.5, 0.5]]}}, "notes_on_the_results": {"notes": ["No lower state came from starting with parallel or opposed spins. The first, coarse run had moments, which died in the relaxation."]}, "run_times": {"relaxation_and_ground_state": ["The learned potential PET-MAD, first guess at the structure, which DFT may not use (5 atoms): 12 s on 4 vCPUs (AMD EPYC).", "Our DFT code, r²SCAN single point, 11 runs: from 5 s (5 atoms, 500 k-points, light settings) to 41 s (10 atoms, 216 k-points, spin-polarised, light settings) on 4 vCPUs (Intel Xeon), summing to 2.4 min.", "Our DFT code, r²SCAN relaxation, 2 runs (5 atoms, 9×9×9 k-mesh, spin-polarised, 5 steps): 12 to 16 s each on 4 vCPUs (Intel Xeon).", "Our DFT code, r²SCAN single point with band energies (5 atoms, 686 k-points, bands at 118 k-points): 9 s on 4 vCPUs (Intel Xeon).", "Our DFT code, r²SCAN single point with density of states (5 atoms, 256 k-points, 2,048-point k-mesh for the density of states): 10 s on 4 vCPUs (Intel Xeon).", "Our DFT code, r²SCAN+SOC single point with density of states (5 atoms, 256 k-points, 2,048-point k-mesh for the density of states): 18 s on 4 vCPUs (Intel Xeon).", "Together these used 15 vCPU-minutes."]}}